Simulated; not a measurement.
{"formula": "KEu2TaO6", "space_group": "C2/m", "property": "magnetic ground state among collinear orders", "method": {"name": "r²SCAN", "program": "dft", "known_error": "On compounds whose moments are Eu's in our tests, it told rightly whether a magnet has a net moment or is an antiferromagnet in 40 of 65, gave a net moment to 25 of the 51 antiferromagnets, and gave moments to all 6 that have no magnetic order. Its competing phases and elements may have used any of our builds. Put on one zero, their energies agreed within 0.13 meV per atom in nine of ten, but about one magnetic run in fifty ended in another state."}, "notes": ["The moments are spins alone, and a site's is that within a sphere whose radius is about 0.4 of its atom's shortest bond.", "A label such as Eu1 counts that element's sites, in the structure's order.", "The values with spin–orbit coupling rest on a further run, with no atom moved and the spins started along c. All the others leave it out.", "r²SCAN puts Eu's filled 4f levels too high, which narrows the gap of a compound of divalent Eu or closes it, and its volume can be 5% too small. It also binds trivalent Eu too weakly, by about 0.6 eV for each Eu atom beyond its usual error, in our test against measurement.", "Beside the open 4f shell of trivalent Ce, Eu or Yb, the gap in r²SCAN usually opens at the 4f levels, and was 4 to 8 times too narrow in our tests on five oxides."], "caution": "Some of these results are doubtful; see the notes after them.", "values": {"magnetic_order": "ferromagnetic", "kind_of_order_is_decided_in_this_method": false, "net_moment_μB_per_formula_unit": 12.0, "magnetisation_T": 0.96, "site_moments_μB": {"Eu1": 5.99, "Eu2": 5.95, "O1": -0.12, "O3": -0.05, "O4": -0.05}, "with_spin_orbit": {"sizes_of_spin_moments_μB": {"Eu": 5.94}, "net_spin_moment_μB_per_formula_unit": 11.95}, "without_it_on_the_same_k_points": {"sizes_of_spin_moments_μB": {"Eu": 5.97}, "net_spin_moment_μB_per_formula_unit": 12.0}, "list_of_orders": [{"order": "spins opposed in none of the Eu2–Eu2 pairs at 3.59 Å, none of the Eu1–Eu1 pairs at 3.73 Å, all of the Eu1–Eu2 pairs at 3.98 Å and all of the Eu2–Eu2 pairs at 6.10 Å", "energy_meV_per_magnetic_atom": -0.1}, {"order": "spins opposed in none of the Eu2–Eu2 pairs at 3.59 Å, none of the Eu1–Eu1 pairs at 3.73 Å, all of the Eu1–Eu2 pairs at 3.98 Å and none of the Eu2–Eu2 pairs at 6.10 Å", "energy_meV_per_magnetic_atom": -0.1}, {"order": "parallel spins", "energy_meV_per_magnetic_atom": 0}, {"order": "spins opposed in all of the Eu2–Eu2 pairs at 3.59 Å, all of the Eu1–Eu1 pairs at 3.73 Å, all of the Eu1–Eu2 pairs at 3.98 Å and all of the Eu2–Eu2 pairs at 6.10 Å", "energy_meV_per_magnetic_atom": 1.0}]}, "structure": {"cell": {"a": 12.433, "b": 5.634, "c": 8.64, "beta": 105.73}, "sites": [["K", "4i", 0.1153, 0, 0.4775], ["Eu", "4i", 0.1291, 0, 0.9299], ["Eu", "4i", 0.4121, 0, 0.7972], ["Ta", "4i", 0.3407, 0, 0.2952], ["O", "4g", 0, 0.2501, 0], ["O", "4i", 0.3268, 0, 0.5017], ["O", "8j", 0.0472, 0.2657, 0.7109], ["O", "8j", 0.2348, 0.2361, 0.1662]], "relaxed_in": "r²SCAN", "starting_structure": "a guess, made by putting other elements into another crystal's structure, and relaxing or resizing it with learned potentials"}, "ground_state": {"method": "r²SCAN", "program": "dft", "energy_above_hull_meV_per_atom": 2}, "notes_on_the_results": {"notes": ["By their coarse meshes of k-points, the list's energies can be several meV off.", "Its Eu has a moment of about 6 μB, which marks it as trivalent, or nearly so. The real trivalent ion has no moment in its ground state, since its orbital moment, which is left out here, cancels its spin. r²SCAN also puts its one empty majority-spin 4f level at or just above the Fermi level, which closes any real gap or makes it far too narrow.", "The magnetic order is undecided, since the lowest states are too close to rank with confidence. One of them has opposed spins and no net moment, and the values are for another.", "No state is clearly lower than this one, of those found from 26 collinear starts. The list's distances and energies, per Eu, are from rougher runs with fewer k-points, on the structure relaxed from parallel spins. With the full k-points, and relaxed only where that promised a gain, the best other state lies 0.1 meV per Eu lower. That is so slight that parallel spins are shown by convention. In the rougher runs, an opposed order at +1.0 meV per Eu has a gap in r²SCAN that is 0.21 eV wider than parallel spins'. The list leaves out further states, from +0.2 up."]}}